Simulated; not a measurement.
{"formula": "CdBrCl", "space_group": "P3m1", "property": "relaxed structure and formation energy", "method": {"name": "r²SCAN+rVV10", "program": "dft", "known_error": "On layered crystals in our tests, it missed measured formation enthalpies by 0.08 eV per atom and volumes by 1.9% on average. Its competing phases and elements may have used any of our builds. Put on one zero, their energies agreed within 0.13 meV per atom in nine of ten, but about one magnetic run in fifty ended in another state."}, "notes": ["A learned potential took the relaxation's first steps, and DFT finished it. No distortion of lower symmetry was looked for, except any that an order of spins or orbitals brings, so the crystal may be unstable against one.", "The hull is built from a list of measured and predicted phases of these elements, in the same method. Most of those were relaxed by a learned potential and then loosely by DFT, which in a few left the potential's cell as it was.", "The formation energy is relative to hcp Cd, solid Br₂ and Cl₂ molecules.", "The gap of a halide in r²SCAN+rVV10 is typically 25 to 35% too narrow, by our tests."], "structure": {"cell": {"a": 3.908, "c": 6.05}, "sites": [["Cd", "1a", 0, 0, 0], ["Br", "1b", "1/3", "2/3", 0.2634], ["Cl", "1c", "2/3", "1/3", 0.7672]], "relaxed_in": "r²SCAN+rVV10", "before_relaxation": {"source": "a calculated one from the Alexandria database", "space_group": "P3m1", "cell": {"a": 3.978, "c": 6.612}, "sites": [["Cd", "1a", 0, 0, 0], ["Br", "1b", "1/3", "2/3", 0.243], ["Cl", "1c", "2/3", "1/3", 0.7862]]}}, "values": {"formation_energy_eV_per_atom": -1.232, "energy_above_hull_meV_per_atom": 7, "cohesive_energy_eV_per_atom": 2.61, "band_gap_eV": 3.53, "gap_is_direct": false, "least_direct_gap_eV": 3.59, "density_g_per_cm3": 4.73, "volume_Å3_per_atom": 26.67, "magnetic_order": "none", "dimensions_of_bonding": 2, "is_polar": true, "nearest_neighbours_Å": {"Cd–Cl": 2.66, "Cd–Br": 2.76}, "neighbours": {"Cd": "3 Cl at 2.66 Å and 3 Br at 2.76 Å [CdCl₃Br₃ octahedron, angles 88 to 95°]", "Br": "3 Cd at 2.76 Å", "Cl": "3 Cd at 2.66 Å"}, "shortest_distances_of_other_pairs_Å": {"Cd–Cd": 3.91}, "lowest_mixture_of_other_formulas": [{"formula": "CdBr2", "space_group": "P6_3mc", "share_of_atoms": 0.5, "formation_energy_eV_per_atom": -1.048, "structure_is_from": "the Materials Project"}, {"formula": "CdCl2", "space_group": "R-3m", "share_of_atoms": 0.5, "formation_energy_eV_per_atom": -1.429, "structure_is_from": "the Materials Project"}], "energy_above_that_mixture_meV_per_atom": 7}, "notes_on_the_results": {"notes": ["Through its 3 Br and 3 Cl, Cd shares edges with 6 Cd.", "The strongest bonds, judged by their lengths, form layers, and the shortest contact between those is Br–Cl at 3.79 Å.", "Another structure of this formula, one built by analogy in space group R3m, is level with the crystal, and has nearly the same volume.", "No moments survive from a start with parallel spins.", "The band gap is indirect, from A to Γ. The least direct gap lies at Γ."]}, "run_times": {"relaxation_and_ground_state": ["The learned potential PET-MAD, first guess at the structure, which DFT may not use (3 atoms): 12 s on 4 vCPUs (Intel Xeon).", "r²SCAN+rVV10 single point (3 atoms, 144 k-points, spin-polarised): 11 s on 4 vCPUs (Intel Xeon).", "r²SCAN+rVV10 relaxation, 2 runs (3 atoms): 13 s (144 k-points, 7 steps) and 22 s (576 k-points, 2 steps) on 4 vCPUs (Intel Xeon).", "r²SCAN+rVV10 single point with band energies, 2 runs (3 atoms, 144 k-points): 4 s (bands at 12 k-points) and 9 s (bands at 99 k-points) on 4 vCPUs (Intel Xeon).", "Together these used 4.7 vCPU-minutes."]}}